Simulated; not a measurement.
{"formula": "LaCoNb2N4", "space_group": "Cmcm", "property": "electric field gradients and quadrupole couplings", "method": {"name": "r²SCAN", "program": "dft", "known_error": "In our tests on 74 crystals, none a known magnet or with a U, 83 quadrupole couplings lay typically 10% from the measured ones, but small ones can be far off, and in four salts with nearly degenerate d orbitals Fe's Mössbauer splittings were mostly 1.6 to 3 times too large."}, "notes": ["The gradients are for atoms at rest. Vzz is the tensor's principal value of largest size. A coupling is the size of eQVzz/h, for the isotope's tabulated quadrupole moment Q (Stone, IAEA, INDC(NDS)-0833, 2021). A site's number counts its element's sites in the structure's order.", "The gradients are those of the magnetic state, whose order, uneven filling of the orbitals or slight distortion can give a site a gradient or an asymmetry that the structure's symmetry forbids. Where it makes a site's atoms differ, the largest is given. An NQR line leaves out the hyperfine field of that order, which would split it.", "The remaining notes are on the crystal's structure and ground state.", "r²SCAN can give a metal moments that are too large, or that the real one lacks, and can choose the wrong order.", "r²SCAN puts the magnetic metals Cr, Fe and Co too low in energy beside many of their compounds, so this crystal's energy above the hull may be too high."], "caution": "Some of these results are doubtful; see the notes after them.", "values": {"sites": {"La": {"Vzz_1e21_V_per_m2": -12.1, "asymmetry": 0.6, "isotope": "139La", "quadrupole_coupling_size_MHz": 60.3, "highest_NQR_line_MHz": 12.4}, "Co": {"Vzz_1e21_V_per_m2": 3.58, "asymmetry": 0.77, "isotope": "59Co", "quadrupole_coupling_size_MHz": 36.4, "highest_NQR_line_MHz": 7.3}, "Nb": {"Vzz_1e21_V_per_m2": -4.39, "asymmetry": 0.6, "Vzz_axis": "towards a neighbouring N", "isotope": "93Nb", "quadrupole_coupling_size_MHz": 34.0, "highest_NQR_line_MHz": 5.49}, "N1": {"Vzz_1e21_V_per_m2": 0.25, "asymmetry": 0.89, "isotope": "14N", "quadrupole_coupling_size_MHz": 0.124, "highest_NQR_line_MHz": 0.12}, "N2": {"Vzz_1e21_V_per_m2": 1.6, "asymmetry": 0.08, "isotope": "14N", "quadrupole_coupling_size_MHz": 0.791, "highest_NQR_line_MHz": 0.609}, "N3": {"Vzz_1e21_V_per_m2": 0.93, "asymmetry": 0.44, "isotope": "14N", "quadrupole_coupling_size_MHz": 0.461, "highest_NQR_line_MHz": 0.396}}}, "structure": {"cell": {"a": 3.192, "b": 10.873, "c": 10.804}, "sites": [["La", "4c", 0, 0.1042, 0.25], ["Co", "4c", 0, 0.8394, 0.25], ["Nb", "8f", 0, 0.3683, 0.0574], ["N", "4a", 0, 0, 0], ["N", "4c", 0, 0.4373, 0.25], ["N", "8f", 0, 0.2689, 0.6086]], "relaxed_in": "r²SCAN", "starting_structure": "a calculated one from the Alexandria database"}, "ground_state": {"method": "r²SCAN", "program": "dft", "energy_above_hull_meV_per_atom": 87, "magnetic_order": "antiferromagnetic"}, "notes_on_the_results": {"notes": ["By Löwdin's projections, Nb's d orbitals hold 3.69 electrons, and dxy + dx²−y² − (dxz + dyz)/2 − dz² is +0.01, with z along the axis of Vzz. These counts move charge from anions to cations, so they compare only between sites with like neighbours, and to about 0.03 electron. A positive imbalance makes Vzz more positive, but uneven p orbitals, which aren't counted, often outweigh it.", "At La, Co, N1, N2 and N3, a coarser mesh of k-points may change the gradient by up to a quarter, or by 0.04 × 10²¹ V/m² where it is small.", "Where the asymmetry is near 1, Vzz's sign and axis say little.", "The remaining notes are on the crystal's structure and ground state.", "The ground state's bands, in r²SCAN, touch or overlap only slightly, and that functional can close a real gap."]}, "run_times": {"this_property": ["r²SCAN single point with electric field gradients, 2 runs (32 atoms, spin-polarised): 49 s (256 k-points) and 74 s (144 k-points) on 16 vCPUs.", "r²SCAN single point (32 atoms, 288 k-points, spin-polarised): 2.4 min on 16 vCPUs (Intel Xeon).", "Together these used 71 vCPU-minutes."]}}